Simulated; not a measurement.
{"series": "Guests put into the same voids of amorphous Ta₇₅Si₂₅, in which only the guest changes", "guest": "W", "host": "amorphous Ta₇₅Si₂₅", "what": "One extra W atom, put in turn into each cell's roomiest void and the roomiest that lies 4.5 Å or more from that, and the lowest way that was found out of the place in which it comes to rest. That can be the site of a host atom, which it has pushed away. These are single hops, often uphill or with neighbours moving too, and not a path across the film.", "method": "Plane-wave PAW DFT in our DFT code, in neutral cells at the host's own lattice, with a Gaussian smearing of 0.1 eV and no vibrational terms. r²SCAN relaxed the atoms to about 0.025 eV/Å, and ran climbing-image elastic bands to 0.06, at the one k-point (¼, ¼, ¼) and without the program's default test that a top has only one unstable direction. Its energies are single points with a search for lower electronic states, on a shifted 2×2×2 mesh, with a smooth cutoff centred on 510 eV, and are extrapolated to no smearing. PBEsol and RPBE have the same structures, scaled to the host's volume in that functional, with no relaxation or search of their own, so a very low barrier can come out negative. They start from r²SCAN's state, or for a foreign guest from V to Ni afresh, with a moment on it.", "search": "The learned potential PET-MAD-S 1.6 let the guest fall, up to six times, to any lower state that it found within 2 Å or behind a barrier under 0.3 eV. It then pulled it in up to 16 directions until it rested in a well 2 Å or more away, and relaxed up to six of those paths. r²SCAN ran up to four of the lowest. From r²SCAN's start, another learned potential then made bands to up to 32 points around the guest, and r²SCAN ran up to three of the lowest. Where r²SCAN met a lower start, both searches proposed again from there, for up to six rounds in all. r²SCAN's lowest band from the last start that moves the guest 1.8 Å or more is given, with any that ends in a well preferred. In 1 of the voids a like guest's result pointed to a much lower path or site, so its path, or its whole structure with this guest in its place, was tried too, with more rounds from any lower start. ", "definitions": "The solution energy is the cell's with the guest, less the host's and that of an atom of the guest's element. Where the host relaxed to a lower state once the guest was taken out, that state is the reference (host_settled_by_eV). The barrier is the path's top over its start, and the top over the element is the sum of those two. Any settling of the glass along the path counts in its top and end. An element's reference is its crystal, relaxed in each functional: body-centred cubic W. A rate is (kT/h) exp(−barrier/kT), with that prefactor assumed, for a guest that is already at the start. It ignores the hop back, and so is no rate of diffusion. Neighbours lie within 0.45 Å of the sum of the two covalent radii. Charges and volumes are Bader's, and are null where the program warned of unstable basins at or beside the guest, and for Be, whose charges proved erratic. Moments are Hirshfeld's, and in a host that is otherwise no magnet a small one on the cell alone may be an artefact. atoms_near lists those within 3.6 Å of the guest, by their x, y and z from it in Å. band is at the one k-point, and gives each image's distance of the guest from its start in Å, and its energy in eV. Of the other bands, an unfinished one was usually stopped as too high, so its top is no saddle, and one to no well ends under 0.05 eV below its top. band's_warnings are the program's own codes. estimated_change_at_a_relaxed_volume_eV comes from the pressures and the bulk modulus, and isn't included in any value.", "lab_check": "This missed its check. It rests on three loose measurements of Cu's activation energy, with a mark of 25% on average. The last probably includes the energy of solution, and our mean top over the element is 58% under it. We found no value that we could use for amorphous Ta–N, Ta–Si–N, Ti–Si–N, W–N or a carbide. In 32 scored cases in metallic glasses the same barrier was on average 53% off, and too low in all. So these single hops' barriers and rates shouldn't be taken for those of long-range diffusion. No solution energy was checked.", "known_errors": "Sites differ, so in nitrides and carbides a case's mean solution energy has a standard error of about 0.24 eV (34% of its typical size), and its mean barrier one of 0.23 eV (18%). In other hosts those are 0.16 eV (26%) and 0.18 eV (16%). A missed path leaves a barrier too high, and a missed site leaves a solution energy too high and usually its barrier too low. A settling of the glass that no run exposed counts as binding, and leaves a solution energy too low. The later rounds of the search lowered the first round's top by over 0.1 eV in 161 of 791 voids. In 5% of hops the motion across the top is chiefly the host's, so the barrier of the guest's own step may differ. In 15 cases, a search twice as hard from another seed moved 90 solution energies by a mean of 0.24 eV (31% of their mean size): 22 down and 14 up by over 0.1 eV, and at worst by 2.0. It moved 88 barriers by a mean of 0.29 eV (22% of their mean size): 22 down and 24 up by over 0.1 eV, and at worst by 2.5. It moved those 15 cases' mean barriers by a mean of 0.16 eV (12% of their mean size). Going from the one k-point to the mesh moved 1309 barriers of voids and vacancies by a mean of 0.05 eV (5% of their mean size), and a 3×3×3 mesh then moved 16 voids' barriers by a mean of 0.02 eV (1% of their mean size). VASP's r²SCAN, on the same structures, differed from 23 barriers by a mean of 0.005 eV (0.5% of their mean size). The test of a top's order left 13 voids' barriers unchanged, 12 of them in metallic glasses. Three more, in trial cells of nitrides, gave no comparison, as the repeat found a lower start. No larger cell was tried.", "the_host": {"cells": "3 periodic cells with no surface, chosen from four or five for a low energy and no strong Bragg peak, though so small a cell can be partly ordered or demixed. Learned potentials quenched them from the melt (NEP89, under 1 GPa, at about 4 and 60 K/ps). The learned PET-MAD-S 1.6 annealed each briefly and kept whichever of 770 or more local disturbances, swaps of unlike atoms among them, lowered it, and r²SCAN relaxed it to about zero stress. Such a glass can still settle further, and a deposited film can be more porous, less pure or crystalline.", "atoms_in_a_cell": {"Si": 25, "Ta": 75}, "in_r²SCAN_without_spin": {"density_g_cm3": 13.92, "one_cell's_rough_bulk_modulus_GPa": 210, "states_at_the_Fermi_level_per_eV_and_atom": 0.59, "mean_Bader_charges_e": {"Si": -1.31, "Ta": 0.44}}}, "over_the_voids": {"solution_energy_eV": {"count": 6, "mean": {"r²SCAN": 1.5, "PBEsol": 1.43, "RPBE": 1.38}, "r²SCAN's_range": [1.1, 1.97], "r²SCAN's_standard_error": 0.14, "methods'_agreement_beyond_0.05_eV": {"on_each_member's_sign": {"agree": 6, "disagree": 0}, "on_each_pair's_order": {"agree": 13, "disagree": 0, "too_close_to_tell": 2}}}, "barrier_eV": {"count": 6, "mean": {"r²SCAN": 1.32, "PBEsol": 1.26, "RPBE": 1.24}, "r²SCAN's_range": [1.03, 1.69], "r²SCAN's_standard_error": 0.12, "methods'_agreement_beyond_0.05_eV": {"on_each_member's_sign": {"agree": 6, "disagree": 0}, "on_each_pair's_order": {"agree": 12, "disagree": 0, "too_close_to_tell": 3}}}, "top_over_the_element_eV": {"count": 6, "mean": {"r²SCAN": 2.82, "PBEsol": 2.69, "RPBE": 2.62}, "r²SCAN's_range": [2.42, 3.11], "r²SCAN's_standard_error": 0.13, "methods'_agreement_beyond_0.05_eV": {"on_each_member's_sign": {"agree": 6, "disagree": 0}, "on_each_pair's_order": {"agree": 12, "disagree": 0, "too_close_to_tell": 3}}}}, "voids": [{"cell": 1, "solution_energy_eV": {"r²SCAN": 1.97, "PBEsol": 1.88, "RPBE": 1.8}, "barrier_eV": {"r²SCAN": 1.08, "PBEsol": 1.03, "RPBE": 1.02}, "top_over_the_element_eV": {"r²SCAN": 3.05, "PBEsol": 2.91, "RPBE": 2.82}, "end_over_start_eV": {"r²SCAN": 0.17, "PBEsol": 0.06, "RPBE": 0.16}, "log10_of_the_hop's_rate_per_s": {"100 °C": {"r²SCAN": -1.7, "PBEsol": -1.0, "RPBE": -0.9, "spread": 0.8}, "400 °C": {"r²SCAN": 5.1, "PBEsol": 5.5, "RPBE": 5.5, "spread": 0.4}}, "in_r²SCAN": {"start's_distance_from_the_void_Å": 1.6, "at_the_start": {"neighbours": {"Si": {"count": 3, "shortest_Å": 2.49, "mean_Å": 2.81}, "Ta": {"count": 10, "shortest_Å": 2.58, "mean_Å": 2.97}}, "charge_e": -0.67, "volume_Å³": 18.8, "moment_μB": 0.0, "atoms_near": "Si -0.52 1.39 -2.00; Ta 0.09 -2.43 -0.86; Ta -0.15 2.47 0.73; Ta 2.09 -1.30 0.92; Ta -0.92 -1.85 1.80; Ta -2.67 0.86 -0.27; Ta 1.27 -0.44 -2.54; Si 2.43 1.39 0.70; Si -2.30 -1.93 -0.47; Ta 1.11 1.03 2.84; Ta -1.56 -0.87 -2.86; Ta -1.76 0.78 2.79; Ta 1.86 2.47 -1.60"}, "host_atoms_displaced_over_1_Å_at_the_start": {"Ta": 1}, "rise_in_the_cell's_pressure_on_insertion_GPa": 2.29, "estimated_change_at_a_relaxed_volume_eV": {"solution_energy": -0.13, "barrier": -0.03}, "at_the_top": {"neighbours": {"Si": {"count": 2, "shortest_Å": 2.46, "mean_Å": 2.52}, "Ta": {"count": 7, "shortest_Å": 2.47, "mean_Å": 2.69}}, "charge_e": -0.85, "volume_Å³": 18.5, "moment_μB": 0.0}, "moving_most_across_the_top": "the guest", "at_the_end": {"neighbours": {"Si": {"count": 2, "shortest_Å": 2.51, "mean_Å": 2.61}, "Ta": {"count": 10, "shortest_Å": 2.5, "mean_Å": 2.94}}, "charge_e": -0.61, "volume_Å³": 18.3, "moment_μB": 0.0}, "jump_Å": 2.52, "neighbours_left_behind": 7, "other_atoms_that_moved_over_1_Å": ["Ta 1.2", "Ta 1.1", "Si 1.0"], "band": [[0.0, 0.0], [0.2, 0.0], [0.3, 0.05], [0.3, -0.01], [0.7, 0.12], [1.0, 0.27], [1.4, 0.7], [1.7, 1.03], [2.1, 0.59], [2.4, 0.22], [2.5, 0.05]], "other_bands'_tops_eV": ["1.03", "1.47 (unfinished)", "1.56 (unfinished)", "1.66 (unfinished)"], "moved_with_spin": false, "rise_in_the_cell's_pressure_from_start_to_top_GPa": 0.22}}, {"cell": 1, "solution_energy_eV": {"r²SCAN": 1.45, "PBEsol": 1.41, "RPBE": 1.26}, "barrier_eV": {"r²SCAN": 1.03, "PBEsol": 0.98, "RPBE": 1.01}, "top_over_the_element_eV": {"r²SCAN": 2.48, "PBEsol": 2.39, "RPBE": 2.27}, "end_over_start_eV": {"r²SCAN": 0.63, "PBEsol": 0.57, "RPBE": 0.69}, "log10_of_the_hop's_rate_per_s": {"100 °C": {"r²SCAN": -1.0, "PBEsol": -0.4, "RPBE": -0.8, "spread": 0.6}, "400 °C": {"r²SCAN": 5.5, "PBEsol": 5.8, "RPBE": 5.6, "spread": 0.3}}, "in_r²SCAN": {"start's_distance_from_the_void_Å": 1.0, "at_the_start": {"neighbours": {"Si": {"count": 3, "shortest_Å": 2.43, "mean_Å": 2.51}, "Ta": {"count": 9, "shortest_Å": 2.56, "mean_Å": 2.95}}, "charge_e": -0.6, "volume_Å³": 17.9, "moment_μB": 0.0, "atoms_near": "Si 0.72 1.40 1.85; Si -0.53 -1.82 -1.54; Ta -1.68 -1.69 0.94; Ta 1.69 0.41 -1.88; Si -2.54 0.73 -0.16; Ta -0.38 2.71 -0.23; Ta 2.60 -0.65 0.87; Ta 0.44 -1.01 2.71; Ta -1.26 0.44 -2.67; Ta -1.92 1.03 2.30; Ta 0.88 -3.14 0.22; Ta 2.48 2.52 0.20"}, "host_atoms_displaced_over_1_Å_at_the_start": {}, "rise_in_the_cell's_pressure_on_insertion_GPa": 2.35, "estimated_change_at_a_relaxed_volume_eV": {"solution_energy": -0.14, "barrier": -0.01}, "at_the_top": {"neighbours": {"Si": {"count": 4, "shortest_Å": 2.55, "mean_Å": 2.68}, "Ta": {"count": 9, "shortest_Å": 2.64, "mean_Å": 3.1}}, "charge_e": -0.33, "volume_Å³": 18.2, "moment_μB": 0.0}, "moving_most_across_the_top": "Ta, 2.7 Å from the guest", "at_the_end": {"neighbours": {"Si": {"count": 4, "shortest_Å": 2.47, "mean_Å": 2.64}, "Ta": {"count": 8, "shortest_Å": 2.7, "mean_Å": 3.04}}, "charge_e": -0.31, "volume_Å³": 18.0, "moment_μB": 0.0}, "jump_Å": 2.22, "neighbours_left_behind": 4, "other_atoms_that_moved_over_1_Å": ["Ta 2.1"], "band": [[0.0, 0.0], [0.3, 0.44], [0.8, 0.69], [1.1, 0.78], [1.3, 0.65], [1.5, 0.36], [1.7, 0.45], [1.9, 0.96], [2.0, 1.08], [2.1, 0.84], [2.2, 0.64]], "other_bands'_tops_eV": ["2.01", "2.01", "2.01 (unfinished)", "2.01 (unfinished)", "2.71 (unfinished)"], "moved_with_spin": false, "rise_in_the_cell's_pressure_from_start_to_top_GPa": 0.09}}, {"cell": 2, "took_the_site_of_a_host_atom": "Si", "solution_energy_eV": {"r²SCAN": 1.44, "PBEsol": 1.45}, "end_over_start_eV": {"PBEsol": 0.72, "RPBE": 0.82}, "log10_of_the_hop's_rate_per_s": {"100 °C": {"r²SCAN": -9.5, "PBEsol": -8.6, "RPBE": -7.7, "spread": 1.8}, "400 °C": {"r²SCAN": 0.8, "PBEsol": 1.2, "RPBE": 1.7, "spread": 0.9}}, "in_r²SCAN": {"start's_distance_from_the_void_Å": 1.6, "at_the_start": {"neighbours": {"Si": {"count": 3, "shortest_Å": 2.63, "mean_Å": 2.75}, "Ta": {"count": 10, "shortest_Å": 2.57, "mean_Å": 3.03}}, "charge_e": -0.49, "volume_Å³": 19.1, "moment_μB": 0.0, "atoms_near": "Ta -2.16 1.08 0.87; Ta 1.61 -1.90 0.81; Si 0.99 2.37 -0.60; Si 0.70 -1.70 -1.91; Ta -1.47 -0.08 -2.33; Ta 1.29 0.86 -2.46; Si -2.69 -1.16 -0.35; Ta 0.26 0.13 2.95; Ta 2.69 1.14 0.86; Ta -1.50 -1.88 1.88; Ta 0.34 2.74 1.75; Ta -1.32 2.86 -1.35"}, "host_atoms_displaced_over_1_Å_at_the_start": {"Si": 1}, "rise_in_the_cell's_pressure_on_insertion_GPa": 2.0, "estimated_change_at_a_relaxed_volume_eV": {"solution_energy": -0.11, "barrier": -0.04}, "at_the_top": {"neighbours": {"Si": {"count": 4, "shortest_Å": 2.5, "mean_Å": 2.7}, "Ta": {"count": 9, "shortest_Å": 2.7, "mean_Å": 3.06}}, "charge_e": -0.36, "volume_Å³": 18.8, "moment_μB": 0.0, "atoms_near": "Si 0.50 1.68 1.78; Si 1.18 1.42 -1.77; Si -2.59 0.34 0.52; Ta -1.47 1.71 -1.47; Ta -1.64 -2.21 0.08; Ta 1.90 -0.35 2.01; Ta 1.45 -2.49 -0.41; Ta -0.49 -1.60 -2.56; Ta -1.36 -0.28 2.73; Si 0.22 -2.33 2.00; Ta 3.19 0.70 -0.34; Ta 0.92 3.30 -0.10; Ta -1.84 2.59 1.66"}, "moving_most_across_the_top": "Si, 2.6 Å from the guest", "at_the_end": {"neighbours": {"Si": {"count": 2, "shortest_Å": 2.64, "mean_Å": 2.88}, "Ta": {"count": 9, "shortest_Å": 2.56, "mean_Å": 2.95}}, "charge_e": -0.76, "volume_Å³": 20.0, "moment_μB": 0.0}, "jump_Å": 2.4, "neighbours_left_behind": 8, "other_atoms_that_moved_over_1_Å": ["Si 3.2", "Si 2.7", "Ta 2.1"], "band": [[0.0, 0.0], [0.5, 0.82], [1.0, 1.15], [1.5, 0.42], [1.8, 0.19], [1.8, 0.51], [1.8, 1.18], [1.9, 1.61], [2.2, 1.32], [2.3, 1.09], [2.4, 0.72]], "other_bands'_tops_eV": ["2.41", "4.10", "3.40 (unfinished)", "3.48 (unfinished)", "5.01 (unfinished)"], "moved_with_spin": false, "rise_in_the_cell's_pressure_from_start_to_top_GPa": 0.33}}, {"cell": 2, "solution_energy_eV": {"r²SCAN": 1.86, "PBEsol": 1.76, "RPBE": 1.74}, "barrier_eV": {"r²SCAN": 1.25, "PBEsol": 1.1, "RPBE": 1.09}, "top_over_the_element_eV": {"r²SCAN": 3.11, "PBEsol": 2.86, "RPBE": 2.83}, "end_over_start_eV": {"r²SCAN": 0.48, "PBEsol": 0.27, "RPBE": 0.42}, "log10_of_the_hop's_rate_per_s": {"100 °C": {"r²SCAN": -4.0, "PBEsol": -2.0, "RPBE": -1.8, "spread": 2.2}, "400 °C": {"r²SCAN": 3.8, "PBEsol": 4.9, "RPBE": 5.0, "spread": 1.2}}, "host_settled_by_eV": {"r²SCAN": 0.09}, "in_r²SCAN": {"start's_distance_from_the_void_Å": 1.3, "at_the_start": {"neighbours": {"Si": {"count": 3, "shortest_Å": 2.54, "mean_Å": 2.61}, "Ta": {"count": 10, "shortest_Å": 2.44, "mean_Å": 3.03}}, "charge_e": -0.59, "volume_Å³": 18.0, "moment_μB": 0.0, "atoms_near": "Ta 1.32 1.26 -1.62; Ta -1.43 -1.47 1.36; Si -1.76 1.57 0.95; Si 1.87 -1.42 -1.12; Si 1.12 -0.29 2.41; Ta -0.64 -2.26 -1.35; Ta 0.95 2.39 1.00; Ta 2.91 0.17 0.69; Ta -2.90 0.15 -1.00; Ta -1.30 2.51 -1.54; Ta 1.25 -2.81 1.28"}, "host_atoms_displaced_over_1_Å_at_the_start": {"Ta": 1}, "rise_in_the_cell's_pressure_on_insertion_GPa": 2.06, "estimated_change_at_a_relaxed_volume_eV": {"solution_energy": -0.11, "barrier": -0.02}, "at_the_top": {"neighbours": {"Si": {"count": 3, "shortest_Å": 2.45, "mean_Å": 2.76}, "Ta": {"count": 9, "shortest_Å": 2.6, "mean_Å": 2.95}}, "charge_e": -0.6, "volume_Å³": 19.0, "moment_μB": 0.0, "atoms_near": "Si 1.84 -0.96 1.30; Ta -1.83 1.62 0.91; Ta -1.79 -1.47 -1.28; Ta 0.71 2.32 -1.18; Ta 2.43 -0.21 -1.20; Si -1.79 1.23 -1.67; Ta -0.40 -2.27 1.57; Ta 1.72 1.78 1.36; Si -2.67 -0.91 1.25; Ta 0.85 -3.08 -0.87; Ta 0.17 0.56 -3.39; Ta 0.84 0.12 3.44"}, "moving_most_across_the_top": "Ta, 2.6 Å from the guest", "at_the_end": {"neighbours": {"Si": {"count": 3, "shortest_Å": 2.68, "mean_Å": 2.71}, "Ta": {"count": 10, "shortest_Å": 2.65, "mean_Å": 2.98}}, "charge_e": -0.48, "volume_Å³": 18.4, "moment_μB": 0.0}, "jump_Å": 3.57, "neighbours_left_behind": 8, "other_atoms_that_moved_over_1_Å": ["Si 2.0", "Ta 1.7", "Ta 1.1", "Si 1.1"], "band": [[0.0, 0.0], [0.5, 0.48], [1.1, 0.42], [1.5, 0.5], [1.5, 0.63], [2.0, 0.96], [2.3, 1.23], [2.7, 0.93], [3.2, 0.84], [3.5, 0.63], [3.6, 0.51]], "other_bands'_tops_eV": ["0.98 (to no well)", "1.63 (unfinished)", "1.74 (unfinished)", "2.08 (unfinished)", "2.30 (unfinished)"], "moved_with_spin": false, "rise_in_the_cell's_pressure_from_start_to_top_GPa": 0.14}}, {"cell": 3, "solution_energy_eV": {"r²SCAN": 1.1, "PBEsol": 1.0, "RPBE": 1.07}, "barrier_eV": {"r²SCAN": 1.69, "PBEsol": 1.69, "RPBE": 1.57}, "top_over_the_element_eV": {"r²SCAN": 2.79, "PBEsol": 2.69, "RPBE": 2.63}, "end_over_start_eV": {"r²SCAN": 0.62, "PBEsol": 0.52, "RPBE": 0.52}, "log10_of_the_hop's_rate_per_s": {"100 °C": {"r²SCAN": -10.0, "PBEsol": -9.9, "RPBE": -8.3, "spread": 1.7}, "400 °C": {"r²SCAN": 0.5, "PBEsol": 0.5, "RPBE": 1.4, "spread": 0.9}}, "in_r²SCAN": {"start's_distance_from_the_void_Å": 2.3, "at_the_start": {"neighbours": {"Si": {"count": 2, "shortest_Å": 2.44, "mean_Å": 2.68}, "Ta": {"count": 11, "shortest_Å": 2.64, "mean_Å": 2.99}}, "charge_e": -0.88, "volume_Å³": 19.6, "moment_μB": 0.0, "atoms_near": "Si -2.21 1.03 0.05; Ta -0.57 1.61 -2.01; Ta -0.42 -1.66 -2.08; Ta 1.69 -0.46 2.14; Ta 0.27 -2.67 0.86; Ta 2.34 -1.48 -0.56; Ta -0.33 1.43 2.48; Ta 2.26 1.78 -0.10; Si -1.30 -1.00 2.42; Ta -2.61 -1.76 0.27; Ta -0.58 3.14 0.33; Ta 1.95 0.50 -2.69"}, "host_atoms_displaced_over_1_Å_at_the_start": {"Si": 1, "Ta": 3}, "rise_in_the_cell's_pressure_on_insertion_GPa": 2.05, "estimated_change_at_a_relaxed_volume_eV": {"solution_energy": -0.11, "barrier": -0.03}, "at_the_top": {"neighbours": {"Si": {"count": 2, "shortest_Å": 2.4, "mean_Å": 2.52}, "Ta": {"count": 11, "shortest_Å": 2.53, "mean_Å": 3.16}}, "charge_e": -0.65, "volume_Å³": 20.3, "moment_μB": 0.0, "atoms_near": "Si -2.00 0.45 -1.25; Ta 2.10 -0.52 1.31; Si -1.43 -1.55 1.60; Ta -0.30 2.57 -0.71; Ta 0.48 -2.79 0.05; Ta -0.19 0.41 2.87; Ta 0.02 0.88 -2.81; Ta 2.25 -1.44 -1.58; Ta 2.74 1.44 -1.18; Ta -2.33 -2.24 -0.73"}, "moving_most_across_the_top": "Ta, 4.0 Å from the guest", "at_the_end": {"neighbours": {"Si": {"count": 2, "shortest_Å": 2.54, "mean_Å": 2.6}, "Ta": {"count": 11, "shortest_Å": 2.62, "mean_Å": 3.08}}, "charge_e": -0.59, "volume_Å³": 19.5, "moment_μB": 0.0}, "jump_Å": 2.23, "neighbours_left_behind": 5, "other_atoms_that_moved_over_1_Å": ["Ta 2.0", "Ta 1.5", "Si 1.5", "Ta 1.1"], "band": [[0.0, 0.0], [0.1, 0.38], [0.3, 0.55], [0.9, 0.68], [0.9, 0.84], [0.9, 1.11], [1.1, 1.56], [1.3, 1.53], [1.7, 1.34], [2.0, 1.02], [2.2, 0.64]], "other_bands'_tops_eV": ["1.39 (to no well)", "1.85 (unfinished)", "4.11 (unfinished)", "4.89 (unfinished)"], "moved_with_spin": false, "rise_in_the_cell's_pressure_from_start_to_top_GPa": 0.28}}, {"cell": 3, "took_the_site_of_a_host_atom": "Si", "solution_energy_eV": {"r²SCAN": 1.19, "PBEsol": 1.1, "RPBE": 1.03}, "barrier_eV": {"r²SCAN": 1.24, "PBEsol": 1.15, "RPBE": 1.24}, "top_over_the_element_eV": {"r²SCAN": 2.42, "PBEsol": 2.25, "RPBE": 2.27}, "end_over_start_eV": {"r²SCAN": 1.15, "PBEsol": 1.06, "RPBE": 1.16}, "log10_of_the_hop's_rate_per_s": {"100 °C": {"r²SCAN": -3.8, "PBEsol": -2.6, "RPBE": -3.9, "spread": 1.3}, "400 °C": {"r²SCAN": 3.9, "PBEsol": 4.5, "RPBE": 3.8, "spread": 0.7}}, "in_r²SCAN": {"start's_distance_from_the_void_Å": 2.1, "at_the_start": {"neighbours": {"Si": {"count": 1, "shortest_Å": 2.56, "mean_Å": 2.56}, "Ta": {"count": 9, "shortest_Å": 2.56, "mean_Å": 2.77}}, "charge_e": -0.91, "volume_Å³": 19.4, "moment_μB": 0.0}, "host_atoms_displaced_over_1_Å_at_the_start": {"Si": 1}, "rise_in_the_cell's_pressure_on_insertion_GPa": 2.28, "estimated_change_at_a_relaxed_volume_eV": {"solution_energy": -0.14, "barrier": 0.01}, "at_the_top": {"neighbours": {"Si": {"count": 2, "shortest_Å": 2.56, "mean_Å": 2.86}, "Ta": {"count": 9, "shortest_Å": 2.58, "mean_Å": 2.81}}, "charge_e": -0.71, "volume_Å³": 18.7, "moment_μB": 0.0, "atoms_near": "Si 2.08 -1.38 0.57; Ta -0.25 0.55 -2.51; Ta 2.36 0.84 -0.61; Ta -1.73 1.60 1.15; Ta -0.18 -2.65 0.41; Ta -2.32 -1.07 -1.00; Ta -0.65 -0.59 2.63; Ta -0.09 2.86 -0.94; Ta 1.49 -1.95 -1.94; Ta 1.00 2.29 1.88; Si -2.43 1.51 -1.35; Si -3.16 -0.67 1.53"}, "moving_most_across_the_top": "Ta, 2.8 Å from the guest", "at_the_end": {"neighbours": {"Si": {"count": 3, "shortest_Å": 2.53, "mean_Å": 2.85}, "Ta": {"count": 9, "shortest_Å": 2.53, "mean_Å": 2.81}}, "charge_e": -0.65, "volume_Å³": 17.9, "moment_μB": 0.0}, "jump_Å": 2.75, "neighbours_left_behind": 4, "other_atoms_that_moved_over_1_Å": ["Ta 1.5", "Ta 1.1", "Si 1.0"], "band": [[0.0, 0.0], [0.7, 0.58], [1.2, 0.86], [1.4, 0.92], [2.0, 1.25], [2.6], [2.8, 1.24]], "other_bands'_tops_eV": ["2.65", "2.32 (to no well)", "2.09 (unfinished)", "2.93 (unfinished)", "2.94 (unfinished)"], "moved_with_spin": false, "rise_in_the_cell's_pressure_from_start_to_top_GPa": -0.06}}], "run_times": ["a search for paths on the learned potential PET-MAD-S 1.6 (101 atoms): 3,940 s on 16 vCPUs (AMD EPYC).", "r²SCAN relaxations and elastic bands in our DFT code, for a guest in a void, 13 runs (101 atoms): 45 to 137 s each on one H200.", "searches for saddles and their ends with a learned potential, and not DFT, 6 runs (101 atoms): 71 to 150 s each on one shared H100.", "searches for lower electronic states, and single points in r²SCAN, PBEsol and RPBE, in our DFT code, 8 runs (100 to 101 atoms): 44 to 127 s each on one H200.", "a search for paths on the learned potential PET-MAD-S 1.6 (101 atoms): 1,654 s on 4 vCPUs (AMD EPYC).", "r²SCAN relaxations and elastic bands in our DFT code, for a guest in a void (101 atoms): 47 s on one H100.", "searches for lower electronic states, and single points in r²SCAN, PBEsol and RPBE, in our DFT code, 2 runs (100 to 101 atoms): 52 to 158 s each on one H100.", "r²SCAN relaxation of an element's crystal in our DFT code (1 atoms): 9 s on 8 vCPUs (AMD EPYC).", "PBEsol relaxation of an element's crystal in our DFT code (1 atoms): 7 s on 8 vCPUs (AMD EPYC).", "RPBE relaxation of an element's crystal in our DFT code (1 atoms): 8 s on 8 vCPUs (AMD EPYC)."]}